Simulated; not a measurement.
{"fragment": "CF3C(O)CC(CF3)O", "formula": "C5O2F6", "face": "Cu(111)", "about": "Part of a network of reactions for the thermal atomic layer deposition of Cu on itself. The slab was cut from the crystal at rev-vdW-DF2's lattice (a = 3.608 Å), and is 6.2 Å thick, with its lowest 50% of atoms held. In rev-vdW-DF2's tests of this slab with Cl, CO and an adatom, a finer k-mesh than the energies' moved an energy of adsorption by up to 0.02 eV (1.4%), a wider cell (where the site was the same) by 0.03 eV (2.2%), and more held layers by 0.04 eV (3.0%), where the percentages are of those energies' mean size.", "method": "Plane-wave PAW DFT. rev-vdW-DF2 made the structures and vibrations, from starts that learned potentials proposed, and r²SCAN+rVV10, optB88-vdW and RPBE are single points on those structures. optB88-vdW is close kin to rev-vdW-DF2, so their agreement shows little, and RPBE has no dispersion, so it binds large fragments too weakly. A star marks what is adsorbed. Each fragment is alone in its cell on a clean face, where a film that grows is crowded and rough. Energies are electronic, with no zero-point energy unless they say so. The slab is Cu100, with its lowest 50 atoms held, in a cell of 1.41 nm² by 25 Å, with a dipole correction. Its k-mesh is 2×2 shifted for structures and 3×3 shifted for energies, which are extrapolated from a Gaussian smearing of 0.2 eV. Each energy had a search for lower electronic states. rev-vdW-DF2's also tested for a magnet, and the other methods have spin only where it found one. Free molecules and solids were relaxed in rev-vdW-DF2 too, in cells and meshes of their own, and each method has one cutoff for them and the slab. Atoms count as bonded within 1.22 times the sum of their covalent radii plus 0.1 Å, and hollows of different stacking aren't told apart. Wavenumbers are with the slab held still, so by the reduced mass the stretch of a bond to one of its atoms is too low, by up to about half where that atom is much the lighter.", "search": "The learned potential PET-MAD relaxed 112 starts, which were made by docking it at random sites. It then tried 96 changes to the lowest. Another learned potential relaxed 144 more starts. DFT relaxed 6 of the proposed structures.", "known_errors": ["Against 9 binding energies of H, O and small molecules on Ru, Rh and Ir, derived from measurements, the mean absolute error was 0.33 eV (29% of the mean size) in rev-vdW-DF2, 0.49 (43%) in r²SCAN+rVV10, 0.33 (29%) in optB88-vdW and 0.29 (25%) in RPBE. In rev-vdW-DF2, all of them were too strong. RPBE's error is mostly that of NH₃ and two alkanes, which it binds too weakly or not at all. In rev-vdW-DF2, 7 differences between them of over 0.2 eV (0.61 on average) were 25% off, and 100% had the right sign. So rev-vdW-DF2 missed our pass mark (0.2 eV and 25%, with differences under 50% off and 85% right in sign). Trends between faces are barely tested. No measured case had a halogen, a precursor or a large ligand, or was on Mo or a compound.", "A random 75 early fragments were searched again, about three times as hard and from another seed. In rev-vdW-DF2 that found a state over 0.1 eV lower (3% of a mean formation energy) in 6 of them, by at most 0.8 eV. The larger ones among them had had about 50 to 65 starts on PET-MAD, where later ones have 112."], "formation_energy_eV": {"reaction": "2 H2O(g) + 5 CH4(g) + 6 HF(g) → CF3C(O)CC(CF3)O* + 15 H2(g)", "rev-vdW-DF2": 9.95, "r²SCAN+rVV10": 10.29, "optB88-vdW": 9.56, "RPBE": 12.85, "range": "3.29 eV, 31% of their mean size (0.73 eV without RPBE)", "signs": "agree"}, "in_rev-vdW-DF2": {"bonded": "O to 1 Cu (×2); C to 2 Cu", "bonds_to_the_slab_Å": {"O1–Cu(s)": [2.0], "C3–Cu(s)": [2.1, 2.1], "O5–Cu(s)": [2.0]}, "own_bonds_Å": {"O1–C2": 1.27, "C2–C3": 1.41, "C3–C4": 1.41, "C4–O5": 1.27, "C4–C6": 1.55, "C6–F7": 1.34, "C6–F8": 1.36, "C6–F9": 1.35, "C2–C10": 1.55, "C10–F11": 1.35, "C10–F12": 1.36, "C10–F13": 1.34}, "bader_charge_e": -1.1, "bader_charges_e": {"O1": -1.1, "C2": 0.82, "C3": -0.32, "C4": 0.82, "O5": -1.1, "C6": 1.76, "F7": -0.62, "F8": -0.62, "F9": -0.63, "C10": 1.76, "F11": -0.63, "F12": -0.62, "F13": -0.62}, "work_function_eV": {"clean": 5.04, "with_it": 5.6}, "d_band_centre_of_the_bonded_atoms_when_clean_eV": -2.45, "largest_move_of_a_slab_atom_Å": 0.14, "wavenumbers_cm-1": "24 32 48 58 67 83 83 121 134 153 162 246 263 283 316 382 436 455 486 493 496 547 570 625 692 700 706 752 846 1052 1059 1101 1127 1134 1152 1252 1331 1454 1461", "poses_and_their_eV_above_it_on_the_structures_mesh": [["O to 1 Cu (×2); C to 2 Cu", 0.0], ["O to 1 Cu (×2); C to 1 Cu", 0.28]], "structure_Å": "O1 0.00 0.00 1.96; C2 -0.07 -1.17 2.45; C3 0.35 -2.35 1.80; C4 0.76 -3.53 2.46; O5 0.69 -4.71 1.97; C6 1.61 -3.50 3.75; F7 1.12 -4.32 4.69; F8 2.87 -3.92 3.45; F9 1.73 -2.26 4.28; C10 -0.93 -1.21 3.74; F11 -1.04 -2.44 4.28; F12 -2.18 -0.79 3.43; F13 -0.44 -0.38 4.68; Cu(s) 0.38 -0.02 0.00; Cu(s) -0.91 -2.41 0.12; Cu(s) 1.61 -2.30 0.12; Cu(s) 0.32 -4.70 0.01"}, "run_times": ["a search for a fragment's poses with the learned potential PET-MAD (113 atoms): 2,106 s on 16 vCPUs (Intel Xeon).", "relaxations with a learned potential, and not DFT (113 atoms): 32 s on one shared H100.", "rev-vdW-DF2 relaxation of a slab, 7 runs (100 to 113 atoms): 52 to 693 s each on 16 vCPUs (AMD EPYC, Intel Xeon).", "rev-vdW-DF2 single point on a slab, with a search for lower electronic states, 3 runs (100 to 113 atoms): 39 to 812 s each on 16 vCPUs (AMD EPYC, Intel Xeon).", "r²SCAN+rVV10 single point on a slab, with a search for lower electronic states, 2 runs (100 to 113 atoms): 264 to 826 s each on 16 vCPUs (AMD EPYC, Intel Xeon).", "optB88-vdW single point on a slab, with a search for lower electronic states, 2 runs (100 to 113 atoms): 194 to 211 s each on 16 vCPUs (Intel Xeon).", "RPBE single point on a slab, with a search for lower electronic states, 2 runs (100 to 113 atoms): 100 to 118 s each on 16 vCPUs (AMD EPYC, Intel Xeon).", "rev-vdW-DF2 force constants of an adsorbate by finite differences in the DFT code, 3 runs (113 atoms): 1,030 to 2,830 s each on 16 vCPUs (Intel Xeon)."]}